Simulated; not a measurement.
{"formula": "Ba5SnTe6", "space_group": "C2/m", "property": "point defect", "of": {"defect": "Te on Sn's site"}, "method": {"name": "HSE06 supercell at one k-point, with the atoms held where r²SCAN+rVV10 left them after a search in PBEsol, and corrected for its size", "program": "VASP 6.6.1, with our DFT code for the band gap and the permittivities, and pydefect 0.10.1 for the correction"}, "notes": ["Charges from +2 to −2 were calculated, in a supercell of 48 atoms whose images lie 12.9 Å apart. There, at one mean-value k-point, away from Γ, VASP relaxed 20 defect structures with PBEsol, and then, with r²SCAN+rVV10, the best at each charge that the defect held. A relaxation stops, often at its first step in the second functional, once it is predicted to gain under 4 meV more in the first or 8 meV in the second, and that gain is counted. One that runs out of steps may have up to 50 meV left. The size correction (after Kumagai and Oba) uses a static permittivity of 24 to 33 by axis.", "Only the nearest neighbours are listed, so longer bonds may be left out.", "The remaining notes are on the crystal's structure and ground state.", "The gap in r²SCAN+rVV10 is typically 20 to 30% too narrow, by our tests.", "With spin–orbit coupling a gap in r²SCAN+rVV10 is usually too narrow, so it needn't be nearer the real one than the gap without."], "structure": {"cell": {"a": 8.472, "b": 14.67, "c": 8.472, "beta": 109.51}, "sites": [["Ba", "2a", 0, 0, 0], ["Ba", "4g", 0, 0.3315, 0], ["Ba", "4h", 0, 0.1661, 0.5], ["Sn", "2d", 0, 0.5, 0.5], ["Te", "4i", 0.2618, 0, 0.7429], ["Te", "8j", 0.2403, 0.34, 0.7414]], "relaxed_in": "r²SCAN+rVV10", "starting_structure": "a calculated one from the Alexandria database"}, "values": {"host_band_gap_eV": 2.3, "stable_charges": [2, 0, -2], "further_charges_may_be_stable": true, "transition_levels": [{"charges": "+2/0", "above_valence_band_eV": 0.84, "below_conduction_band_eV": 1.46}, {"charges": "0/-2", "above_valence_band_eV": 1.03, "below_conduction_band_eV": 1.27}]}, "ground_state": {"method": "r²SCAN+rVV10", "program": "our DFT code", "energy_above_hull_meV_per_atom": 37, "magnetic_order": "none"}, "notes_on_the_results": {"notes": ["VASP then ran HSE06 on five of the defect's structures and on the perfect cell, with the atoms held. Those are the states that were stable in r²SCAN or might become so, and the hybrid hasn't tested any other charge. The valence-band top is the perfect cell's highest level, moved by r²SCAN's step from its k-point to the true top, and the gap of 2.3 eV is HSE06's by our DFT code. These values leave out spin–orbit coupling, which narrows the ground state's gap by 0.13 eV.", "As the Fermi level rises through the gap, the defect's charge goes from +2 to 0, then −2. (+2/0) lies 0.84 eV above the valence-band top and 1.46 eV below the conduction-band bottom. It takes more than one electron at once, but there the charge +1 lies 0.10 eV higher, so near that a negative U isn't shown. (0/−2) lies 1.03 eV above the valence-band top and 1.27 eV below the conduction-band bottom. It takes more than one electron at once, but there the charge −1 lies 0.05 eV higher, so near that a negative U isn't shown.", "Counting from the valence-band top, the study from r²SCAN+rVV10's energies, in the same gap, has (+2/0) at 0.86 eV; (0/−1) at 1.04 eV; (−1/−2) at 1.05 eV.", "At a charge of +2, it has 6 Te at 3.08 to 3.12 Å, where Sn had 6 Te at 3.33 Å. At a charge of 0, it has 3 Te at 2.94 to 2.97 Å, where Sn had 6 Te at 3.33 Å (of which 3 Te are now 4.53 to 4.63 Å away), and lies 1.5 Å off the site. At a charge of −2, it has 2 Te at 2.98 Å and 1 Ba at 3.25 Å, where Sn had 6 Te at 3.33 Å (of which 4 Te are now 4.10 to 4.94 Å away), and lies 1.7 Å off the site."], "on_the_method": {"known_error": "This sort of defect wasn't checked systematically, but donors' levels deeper than 0.1 eV were 0.3 eV from measured ones on average, and anion vacancies' 0.5 eV."}}, "run_times": {"this_property": ["Our DFT code, r²SCAN single point, 2 runs (12 atoms): 12 s (3×3×3 k-mesh) and 26 s (84 k-points) on 4 vCPUs (AMD EPYC).", "Our DFT code, r²SCAN single point with band energies, 2 runs (12 atoms, 3×3×3 k-mesh): 12 s (bands at 37 k-points) and 16 s (bands at 52 k-points) on 16 vCPUs (AMD EPYC).", "Our DFT code, r²SCAN single point with band energies (12 atoms, 3×3×3 k-mesh, bands at 10 k-points): 16 s on 4 vCPUs (AMD EPYC).", "Our DFT code, HSE06 single point with band energies, 2 runs (12 atoms, 3×3×3 k-mesh): 2.9 min (bands at 1 k-point) and 3.9 min (bands at 4 k-points) on 16 vCPUs (AMD EPYC).", "Our DFT code, r²SCAN single point with band energies (12 atoms, 36 k-points, bands at 4 k-points): 23 s on 4 vCPUs (AMD EPYC).", "Our DFT code, r²SCAN DFPT Γ-point phonons, permittivity and Born charges with their ground state (12 atoms, 32 k-points, further k-points of its own for the field's response): 67 s on 16 vCPUs (AMD EPYC).", "Our DFT code, r²SCAN DFPT Γ-point phonons with their ground state (12 atoms, 5×5×5 k-mesh): 1.8 min on 16 vCPUs (AMD EPYC).", "pydefect, finite-size charge corrections, 23 runs: 2 s each on 4 vCPUs, summing to 46 s.", "Its runs, timed or not, include those on the perfect crystal, and the semilocal search for the defect's structures."]}}